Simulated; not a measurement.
{"formula": "DyBr3", "space_group": "C2/m", "property": "refractive index and optical absorption", "method": {"name": "r²SCAN+rVV10 by independent particles, moved to HSE06's gap, without excitons, local fields, phonons or spin–orbit coupling", "program": "our DFT code", "known_error": "We have no test with 4f electrons held in the core, and in our tests on 54 other crystals with direct gaps over 1.2 eV, it missed the refractive index measured below the gap by 3% on average."}, "notes": ["Local fields would lower the index and the absorption most for light polarised perpendicular to its layers. In our tests on four layered semiconductors, that index less the one within the layers was 0.2 to 0.6 too high, so a large birefringence may be half the real one, and a small one many times too small or of the wrong sign. The 4f electrons of Dy are held in the core, so every transition from or to them is missing, and the real crystal can absorb light below these onsets.", "The onsets rest on HSE06's gap, which is too narrow in such halides, and leave out excitons, which lower a real edge and so take back part of that error. In our tests on five, that gap lay from 1.5 eV under the measured edge of absorption to 0.3 above it.", "Coordinates of k are in the reciprocal axes of the conventional cell.", "The remaining notes are on the crystal's structure and ground state.", "Dy is calculated as trivalent, with its 4f electrons held in the core, so their moment and levels are left out. Its PAW file is pslibrary's, regenerated with an added f projector that was set by agreement with VASP.", "The gap in r²SCAN+rVV10 is usually too narrow, but the 4f levels that are left out, above all Pr's and Tb's, can really lie inside a wide gap, and make the real one narrower still."], "values": {"refractive_index_at_long_wavelengths": 1.87, "electronic_permittivity": 3.49, "refractive_index_at_589_nm": 1.91, "refractive_index_at_589_nm_by_polarisation": {"perpendicular to the ab plane": 1.89, "along a": 1.92, "along b": 1.92}, "birefringence_at_long_wavelengths": 0.029, "birefringence_at_589_nm": 0.033, "abbe_number": 28, "onset_of_direct_absorption_at_1_per_μm_eV": 5.23, "onset_above_band_gap_eV": 0.4, "onset_of_direct_absorption_at_10_per_μm_eV": 5.44, "direct_absorption_at_589_nm_per_μm": 0, "efficiency_of_an_ideal_solar_cell_0.5_μm_thick_by_direct_absorption_percent": 0.0}, "structure": {"cell": {"a": 7.062, "b": 12.202, "c": 6.776, "beta": 110.25}, "sites": [["Dy", "4g", 0, 0.1664, 0], ["Br", "4i", 0.2305, 0, 0.2536], ["Br", "8j", 0.2437, 0.1741, 0.7525]], "relaxed_in": "r²SCAN+rVV10", "starting_structure": "a calculated one from the Alexandria database"}, "ground_state": {"method": "r²SCAN+rVV10", "program": "our DFT code", "energy_above_hull_meV_per_atom": 0, "magnetic_order_without_4f_moments": "none"}, "notes_on_the_results": {"notes": ["Every transition is moved up by 0.72 eV, which makes the least direct gap 4.89 eV, as in HSE06. The band gap in HSE06 is 4.83 eV, and without phonons nothing is absorbed between the two.", "The transition across r²SCAN+rVV10's least direct gap, at the zone-boundary point k = (0, 1, 0), is forbidden or nearly so: its Kane energy 2|p|²/m is under 0.01 eV. The first transition at that point whose mean Kane energy is 1 eV or more lies 0.62 eV higher.", "Direct absorption that is under 1 per μm, but can still matter in a thick piece, begins at the least direct gap of 4.89 eV.", "Some polarisation reaches 1 per μm at 5.17 eV, and at 5.25 eV all of them do, a spread of 0.08 eV. The first polarisation lies at 24° from c and the last along b, 90° apart.", "Up to 12 eV, the mean ε₂, smoothed by 0.1 eV, has peaks of 6.4 at 5.9 eV and 5.9 at 8.3 eV."]}, "run_times": {"this_property": ["Our DFT code, HSE06 single point with band energies (8 atoms, 3×3×3 k-mesh, bands at 5 k-points): 66 s on 16 vCPUs (Intel Xeon).", "Our DFT code, r²SCAN+rVV10 single point with independent-particle optics (8 atoms, 4×4×4 k-mesh, 90 bands, k·p interpolation between the k-points): 71 s on 4 vCPUs (Intel Xeon).", "Our DFT code, r²SCAN+rVV10 single point with independent-particle optics (8 atoms, 4×4×4 k-mesh, 1 k-point for the optics, 33 empty bands): 38 s on 4 vCPUs (Intel Xeon).", "Together these used 25 vCPU-minutes."]}}